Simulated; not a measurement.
{"formula": "Sc2InSe", "space_group": "R3m", "property": "magnetic ground state among collinear orders", "method": {"name": "r²SCAN", "program": "dft", "known_error": "On metals with no moment on V to Ni or in an f shell in our tests, it told rightly whether a magnet has a net moment or is an antiferromagnet in 4 of 7, gave moments to 7 of 18 that have no magnetic order, and made weak magnets' moments several times too large. Its competing phases and elements may have used any of our builds. Put on one zero, their energies agreed within 0.13 meV per atom in nine of ten, but about one magnetic run in fifty ended in another state."}, "notes": ["The moments are spins alone, and a site's is that within a sphere whose radius is about 0.4 of its atom's shortest bond.", "A label such as Sc1 counts that element's sites, in the structure's order."], "caution": "Some of these results are doubtful; see the notes after them.", "structure": {"cell": {"a": 3.644, "c": 23.542}, "sites": [["Sc", "3a", 0, 0, 0], ["Sc", "3a", 0, 0, 0.1936], ["In", "3a", 0, 0, 0.4298], ["Se", "3a", 0, 0, 0.598]], "relaxed_in": "r²SCAN", "starting_structure": "a calculated one from the Alexandria database"}, "values": {"magnetic_order": "ferromagnetic", "kind_of_order_is_decided_in_this_method": false, "net_moment_μB_per_formula_unit": 0.12, "magnetisation_T": 0.016, "site_moments_μB": {"Sc1": -0.03, "Sc2": 0.09}, "spin_polarisation_at_fermi_level_percent": -18, "list_of_orders": [{"order": "parallel spins", "energy_meV_per_magnetic_atom": -1.8}, {"order": "no moments", "energy_meV_per_magnetic_atom": 0}]}, "ground_state": {"method": "r²SCAN", "program": "dft", "energy_above_hull_meV_per_atom": 111}, "notes_on_the_results": {"notes": ["By their coarse meshes of k-points, the list's energies can be several meV off.", "The polarisation is averaged over about 0.1 eV, and is negative since it favours the minority spin.", "The magnetic order is undecided, since the lowest states are too close to rank with confidence. The values are for one of them. DFT often gives a metal weak moments that the real one lacks, so this one's may not be real.", "This is the lowest state found from six collinear starts. The list's distances and energies, per magnetic atom, are from rougher runs with fewer k-points, on the structure relaxed from parallel spins. With the two compared states relaxed and with the full k-points, the best other state lies 0.4 meV per magnetic atom higher. The atoms that count as magnetic here are half of the Sc."]}}